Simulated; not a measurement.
{"formula": "Cs2CrO4", "space_group": "Pnma", "property": "relaxed structure and ground state", "method": {"name": "PBE0", "program": "dft", "in_general": "The crystal is relaxed with density functional theory in a plane-wave PAW code, using PBE0, a hybrid functional with a quarter of exact exchange, with spin. DFT starts from a learned potential's guess (PET-MAD or PET-OMat) where that lies near the starting structure, and from the starting structure too where the guess goes far. A few collinear magnetic orders are tried wherever a moment survives, and the relaxation keeps the starting symmetry unless such an order lowers it. All this is at 0 K, for perfectly ordered crystals, without zero-point energy, spin–orbit coupling, a Hubbard U or long-range dispersion forces. Here r²SCAN relaxes each crystal first and searches its magnetic orders. PBE0 then relaxes it again on a coarser k-mesh, and its energy is corrected to the usual mesh by the change that r²SCAN shows between the two. In HSE06, where we tested it, that leaves an error of about 2 meV per atom in an insulator, and up to 20 in a metal. Where both functionals give a crystal no moments and a gap of over 0.15 eV, and r²SCAN shows that the coarser mesh displaces its structure, that is corrected in the same way."}, "structure": {"cell": {"a": 8.513, "b": 6.349, "c": 11.359}, "sites": [["Cs", "4c", 0.01, 0.25, 0.1958], ["Cs", "4c", 0.3302, 0.25, 0.9146], ["Cr", "4c", 0.2686, 0.25, 0.5806], ["O", "4c", 0.2078, 0.25, 0.4441], ["O", "4c", 0.4592, 0.25, 0.5836], ["O", "8d", 0.2026, 0.0396, 0.6463]], "relaxed_in": "PBE0", "starting_structure": "a measured one from the Crystallography Open Database", "before_relaxation": {"space_group": "Pnma", "cell": {"a": 8.363, "b": 6.226, "c": 11.135}, "sites": [["Cs", "4c", 0.019, 0.25, 0.2], ["Cs", "4c", 0.322, 0.25, 0.917], ["Cr", "4c", 0.242, 0.25, 0.583], ["O", "4c", 0.178, 0.25, 0.447], ["O", "4c", 0.433, 0.25, 0.583], ["O", "8d", 0.178, 0.039, 0.65]]}}, "values": {"volume_Å3_per_atom": 21.93, "density_g_per_cm3": 4.13, "formation_energy_eV_per_atom": -1.874, "band_gap_eV": 5.57, "least_direct_gap_eV": 5.58, "magnetic_order": "none"}, "measured": ["Measured at an unlisted temperature: a = 8.363 Å, b = 6.226 Å and c = 11.135 Å (Miller, Zeitschrift für Kristallographie, 1938; COD 1010443). Cells that old were often given in kX units, and so may be 0.2% too short. The relaxed volume is 5.9% larger. In the measured cell, the relaxed fractional coordinates put every atom within 0.26 Å of its measured place."], "notes_on_the_results": {"notes": ["Relaxed Cs₂CrO₄: space group Pnma, 28 atoms in the primitive cell, 21.93 Å³ per atom, 4.13 g/cm³", "Neighbours: Cs1 has 9 O at 3.02 to 3.43 Å. Cs2 has 10 O at 3.16 to 3.59 Å [1 more O at 3.92 Å]. Cr has 4 O (1 at 1.62 and 3 at 1.63 Å) [CrO₄ tetrahedron]. O1 has 1 Cr at 1.63 Å and 5 Cs at 3.02 to 3.59 Å. O2 has 1 Cr at 1.62 Å and 4 Cs (1 at 3.16, 1 at 3.20 and 2 at 3.43 Å). O3 has 1 Cr at 1.63 Å and 5 Cs at 3.11 to 3.51 Å. The shortest Cs–Cr distance is 3.73 Å.", "DFT ends in this structure both from the starting structure and from a learned potential's guess. Those two relaxations were in r²SCAN, from whose result PBE0 went on.", "Formation energy: −1.874 eV per atom, from bcc Cs (space group Im-3m), antiferromagnetic bcc Cr (space group Im-3m) and O₂ molecules.", "Magnetism: no moments. No lower state with moments came from a search in r²SCAN, or from a start with high spins in PBE0.", "r²SCAN had relaxed the crystal to 21.31 Å³ per atom.", "Band gap (PBE0): 5.57 eV, indirect, from a point near k = (0, 0.27, 0) to Γ. At their nearest, the two edges' k-points lie 0.26 Å⁻¹ apart. The least direct gap is 5.58 eV, at Γ. On this structure r²SCAN's gap is 3.61 eV, and direct. Here k is in the reciprocal axes of the conventional cell."]}, "run_times": {"this_calculation": ["The learned potential PET-OMat, first guess at the structure, which DFT may not use (28 atoms): 9 s on 4 vCPUs (AMD EPYC).", "r²SCAN single point, 3 runs (28 atoms): from 13 s (8 k-points) to 80 s (16 k-points, spin-polarised) on 4 vCPUs (AMD EPYC), summing to 2.9 min.", "r²SCAN single point, 2 runs (28 atoms, 72 k-points): 6 to 8 s each on 16 vCPUs (AMD EPYC).", "r²SCAN relaxation, 2 runs (28 atoms, 5 steps): 7 s (12 k-points) and 8 s (18 k-points) on 16 vCPUs (AMD EPYC).", "PBE0 single point, 2 runs (28 atoms, 8 k-points): 41 s and 76 s (spin-polarised) on 16 vCPUs (Intel Xeon).", "PBEsol+U single point (28 atoms, 4 k-points, spin-polarised): 32 s on 4 vCPUs (AMD EPYC).", "PBE0 single point (28 atoms, 8 k-points, spin-polarised): 3.1 min on 16 vCPUs (AMD EPYC).", "PBE0 relaxation (28 atoms, 8 k-points, 5 steps): 53 s on 16 vCPUs (AMD EPYC).", "r²SCAN single point with band energies, 2 runs (28 atoms, 18 k-points): 8 s (bands at 22 k-points) and 13 s (bands at 55 k-points) on 16 vCPUs (AMD EPYC).", "PBE0 single point with band energies (28 atoms, 12 k-points, bands at 4 k-points): 82 s on 16 vCPUs (Intel Xeon).", "Together these used 2.4 vCPU-hours."]}}